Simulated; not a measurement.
{"formula": "CrPd2", "space_group": "Immm", "property": "magnetic ground state among collinear orders", "method": {"name": "r²SCAN", "program": "dft", "known_error": "On metals of V to Ni other than oxides and halides in our tests, it told rightly whether a magnet has a net moment or is an antiferromagnet in 82 of 96, made strong magnets' net moments 14% too large on average, and gave moments to 13 of 22 that have no magnetic order. Its competing phases and elements may have used any of our builds. Put on one zero, their energies agreed within 0.13 meV per atom in nine of ten, but about one magnetic run in fifty ended in another state."}, "notes": ["The moments are spins alone, and a site's is that within a sphere whose radius is about 0.4 of its atom's shortest bond.", "Plain r²SCAN's moments in the antiferromagnetic metals that we tested were about right where the measured ones are large, but 1 to 2 μB too high where those are about 2 μB or less. Plain r²SCAN also gives moments, small or large, to many metals that have no magnetic order.", "r²SCAN's large moments on Cr made several metals' volumes over 5% too large in our tests."], "caution": "Some of these results are doubtful; see the notes after them.", "structure": {"cell": {"a": 2.794, "b": 3.778, "c": 8.35}, "sites": [["Cr", "2a", 0, 0, 0], ["Pd", "4i", 0, 0, 0.3365]], "relaxed_in": "r²SCAN", "starting_structure": "a calculated one from the Alexandria database"}, "values": {"magnetic_order": "antiferromagnetic", "kind_of_order_is_decided_in_this_method": true, "net_moment_μB_per_formula_unit": 0.0, "site_moments_μB": {"Cr": [3.31, -3.31], "Pd": [0.09, -0.09]}, "list_of_orders": [{"order": "the ground state's order (spins opposed in all of the Cr–Cr pairs at 2.79 Å, all at 3.78 Å and half at 4.79 Å)", "energy_meV_per_magnetic_atom": -350}, {"order": "spins opposed in all of the Cr–Cr pairs at 2.79 Å, none at 3.78 Å and half at 4.79 Å", "energy_meV_per_magnetic_atom": -305}, {"order": "spins opposed in half of the Cr–Cr pairs at 2.79 Å, all at 3.78 Å and half at 4.79 Å", "energy_meV_per_magnetic_atom": -255}, {"order": "spins opposed in none of the Cr–Cr pairs at 2.79 Å, all at 3.78 Å and half at 4.79 Å", "energy_meV_per_magnetic_atom": -204}, {"order": "parallel spins", "energy_meV_per_magnetic_atom": 0}]}, "ground_state": {"method": "r²SCAN", "program": "dft", "energy_above_hull_meV_per_atom": 0}, "notes_on_the_results": {"notes": ["By their coarse meshes of k-points, the list's energies can be several meV off.", "Spins are opposed in all of the Cr–Cr pairs at 2.79 Å and in all at 3.78 Å. The spins form alternating (110) layers, 2.2 Å apart.", "This is the lowest state found from 14 collinear starts. The list's distances and energies, per Cr, are from rougher runs with fewer k-points, on one structure close to the final one. With the two compared states relaxed and with the full k-points, this state lies 322 meV per Cr below parallel spins. The list leaves out further states, from −146 up."]}}